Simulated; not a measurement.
{"formula": "V3RhC", "space_group": "C2/m", "property": "orbital make-up of the electronic states", "method": {"name": "r²SCAN, with Löwdin's projections of the states", "program": "our DFT code", "known_error": "In our tests on 61 crystals, our DFT code and VASP agreed within 0.05 eV on a centre and 1 point on a share nine times in ten, but another choice of orbitals often changes a share by 10 to 60% of itself, and typically moves a centre by 0.1 eV, or by 0.3 for an early metal's d and 0.7 for a metal's p."}, "notes": ["Our DFT code projects the states on free atoms' orbitals, made orthogonal by Löwdin's method, and our own script averages over energy, so counts and shares are approximate.", "A shell's centre is the mean energy of the middle 80% of its filled states, over all its element's atoms, and its marks are the means around their 10% and 90% points. Its count includes its share of the bonds, so a formally empty shell has one too.", "Energies are from the Fermi level, and states are counted down to −12 eV, or −17 for V 3d and C 2p. A shell may have gaps between its marks, so its centre is a mean and needn't be a level. Weight in a distant band can pull a mark far out, and the centre too.", "Densities of states are of both spins, and are converged to about 5%, except beside narrow peaks and in dips. Those at the Fermi level are averaged over about 0.1 eV, so beside a steep edge they take in its tail.", "The rest of the states lies in shells that aren't named, such as most elements' outer s, or in no orbital, as between the atoms. Most metals' empty p shells aren't projected on, so their neighbours' counts and shares take in part of that weight."], "caution": "The crystal's structure or ground state is in some doubt; see the notes after the results.", "structure": {"cell": {"a": 9.118, "b": 4.046, "c": 7.253, "beta": 115.74}, "sites": [["V", "4i", 0.1137, 0, 0.1959], ["V", "4i", 0.1306, 0, 0.654], ["V", "4i", 0.364, 0, 0.0699], ["Rh", "4i", 0.3709, 0, 0.555], ["C", "4i", 0.123, 0, 0.9264]], "relaxed_in": "r²SCAN", "starting_structure": "a calculated one from the Alexandria database"}, "values": {"filled_shells": {"V 3d": {"electrons_per_atom": 3.8, "centre_eV": -2.3, "lower_mark_eV": -5.4, "upper_mark_eV": -0.3}, "Rh 4d": {"electrons_per_atom": 8.2, "centre_eV": -3.34, "lower_mark_eV": -4.7, "upper_mark_eV": -1.4}, "C 2p": {"electrons_per_atom": 3.3, "centre_eV": -4.65, "lower_mark_eV": -6.2, "upper_mark_eV": -2.8}}, "states_at_the_fermi_level_per_eV_per_atom": 0.83, "mean_states_per_eV_per_atom_in_ranges_from_the_fermi_level": {"−1.5 to 0 eV": 0.83, "−0.3 to 0 eV": 0.91, "0 to 0.3 eV": 0.95, "0 to 1.5 eV": 1.07}, "shares_at_the_fermi_level_percent": {"V 3d": 80, "Rh 4d": 13, "C 2p": 1, "the rest": 6}, "states_at_the_fermi_level_per_eV_per_atom_of_its_element": {"V 3d": 1.1, "Rh 4d": 0.54, "C 2p": 0.053}}, "ground_state": {"method": "r²SCAN", "program": "our DFT code", "energy_above_hull_meV_per_atom": 113, "magnetic_order": "antiferromagnetic", "kind_of_order_is_decided_in_this_method": false}, "notes_on_the_results": {"notes": ["Within 1.5 eV of the Fermi level the density of states, per eV and atom and averaged over about 0.1 eV, is highest (1.28) at the upper end of that range. Within 1.5 eV of the Fermi level it is lowest (0.66) at −0.60 eV.", "The remaining notes are on the crystal's structure and ground state.", "The magnetic order is undecided, since the lowest states are too close to rank with confidence. DFT often gives a metal weak moments that the real one lacks, so this one's may not be real."]}, "run_times": {"this_property": ["Our DFT code, r²SCAN single point with density of states (20 atoms, 324 k-points, 2,312-point k-mesh for the density of states, spin-polarised): 2.3 min on 16 vCPUs (AMD EPYC)."]}}